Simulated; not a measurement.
{"material": "amorphous SiO₂/largely crystalline HfO₂ with an oxide layer of 75% Ba and 25% La", "family": "dipole layers between amorphous silica and largely crystalline hafnia", "design": {"dopant": "Ba", "codopant": "La", "share": 25}, "added_cations_1e14_per_cm2": {"Ba": 5.44, "La": 1.81}, "method": "Learned potentials made this structure. NEP89 quenched the two films, and PET-MAD relaxed them, and then, with every mass set to 25 u, melted the middle of the stack at 5000 K, held it at 3200 K for 4.5 ps, cooled it to 1400 K in 9 ps and then to 100 K, and relaxed it. r²SCAN at 500 eV (PAW, Γ point, dipole correction) then relaxed it for up to 12 steps, towards 0.12 eV/Å. Atoms tagged 0 stayed where the potentials put them, and those tagged 2 moved as one body. The undoped stacks' and crystalline oxides' values were calculated beforehand in the DFT code, with the same PAW files. A threshold shift is the vacuum step of a blank, which is the same stack with a layer of HfO₂, less this stack's.", "check_against_measurements": "This method missed its check: for six elements, differences between mean shifts were 0.32 V off, where 0.25 was allowed and predicting no change gives 0.44. That supports a large change's direction, and not its size. The other quantities are unchecked. No measured shift was compared for Ba.", "limits": "There is no silicon channel, gate metal or fixed charge, and the layer was put at the interface by hand. The potentials have no explicit long-range electrostatics. PET-MAD's energies favour large dipoles more than r²SCAN's do, so it probably exaggerates differences between layers. The slab's free faces can set its gap. The melt's height is fixed by an assumed volume for each oxide, which the added thickness mostly repeats.", "note": "This is one small glass. Its step scatters from glass to glass by 0.6 to 1.2 V, depending on the layer, so only the mean of many is a prediction. A state's shares are as the DFT code divides it among the atoms, and another division would give other shares.", "zero_of_the_shifts": "The blank only adds HfO₂ to HfO₂, which should shift nothing, yet its vacuum step lies 0.26 ± 0.05 V from that of the stack with no layer, for an unknown cause. So the zero of these shifts is unsure by about that much, and those from the blank were mostly more negative than the measured ones.", "threshold_shift_of_all_cells_V": {"mean": -1.266, "standard_error": 0.076, "cells": 128, "mean_from_the_stack_with_no_layer": -1.001}, "r2SCAN": {"vacuum_step_hafnia_less_silica_eV": 0.799, "slab_gap_eV": 2.956, "highest_filled_state_shares": {"O": 0.95, "Si": 0.01, "Hf": 0.03, "Ba": 0.02, "La": 0.0}, "lowest_empty_state_shares": {"O": 0.6, "Si": 0.39, "Hf": 0.0, "Ba": 0.01, "La": 0.0}, "threshold_shift_V": -2.59, "largest_force_left_eV_per_angstrom": 0.074, "dopants": {"Ba": {"effective_coordination_number": 5.3, "oxygen_bond_angstrom": 2.685, "share_of_its_oxygens_on_Si": 0.73, "share_of_its_oxygens_on_Hf": 0.38}, "La": {"effective_coordination_number": 6.28, "oxygen_bond_angstrom": 2.487, "share_of_its_oxygens_on_Si": 0.55, "share_of_its_oxygens_on_Hf": 0.45}}, "Si_O_Si_bridges": 40, "oxygens_on_one_Si": 15, "O_O_bonds": 0}, "structure_from_the_learned_potentials": {"cell_angstrom": [10.5, 10.5, 30.0], "elements": "O O Si O Si O Si O O O O Si O Si O O Si O O O O O O Si O O O O Si O O O Si Si Si O O Si O O Si O Si O O Si Si O O Si O Si Si O Si Si O O O O O O O O O O O Si O O Si Si Hf O O Hf O Hf Hf O O O O O O Hf O Hf O O O O O Hf Hf O Hf Hf O O Hf Hf O O Hf Hf Hf O O Hf O Hf O O O O O O Hf Hf O O O Hf O Hf O O O O O O O O O O O O Hf O O O Hf Hf O O Ba O O Ba Ba O Ba Ba O O La O O La Ba", "tags": "11100011000100101010111111001111011110100100110001010000101110011011010122222211221222221121222212211121121121211122221212121121112111112112112111111111111111111", "positions_angstrom": [[7.335, 2.878, 10.645], [3.193, 5.498, 10.02], [3.294, 5.699, 13.455], [10.055, 2.446, 9.156], [4.059, 4.326, 6.206], [10.076, 6.903, 7.998], [6.248, 6.8, 13.634], [0.602, 10.0, 17.346], [9.13, 8.247, 6.119], [6.52, 6.773, 7.961], [8.006, 0.011, 6.051], [5.066, 9.702, 10.668], [5.602, 4.932, 6.14], [1.937, 6.441, 5.898], [1.249, 7.167, 9.953], [5.473, 0.71, 6.789], [8.185, 6.618, 11.275], [7.048, 4.171, 8.193], [9.409, 6.927, 12.214], [9.766, 10.467, 7.904], [8.827, 0.677, 10.489], [5.326, 8.37, 9.826], [5.957, 10.173, 11.816], [3.11, 1.53, 9.646], [5.528, 4.773, 9.96], [2.514, 5.974, 14.838], [3.003, 5.303, 5.36], [2.064, 6.485, 7.523], [0.676, 9.534, 15.769], [6.729, 8.191, 14.266], [3.975, 2.88, 9.882], [6.789, 6.604, 12.101], [3.913, 1.186, 6.633], [1.799, 5.826, 10.729], [7.063, 4.25, 9.81], [7.788, 1.511, 12.857], [6.934, 5.631, 14.568], [9.46, 9.825, 6.414], [8.184, 5.264, 10.357], [7.665, 1.368, 8.246], [1.809, 9.397, 6.156], [7.95, 7.808, 10.102], [6.841, 5.403, 7.138], [6.835, 9.361, 8.165], [2.134, 6.09, 12.288], [0.435, 2.921, 10.444], [6.793, 7.977, 9.02], [0.389, 10.054, 5.63], [3.007, 0.001, 5.923], [8.443, 1.973, 11.512], [3.948, 2.685, 5.914], [4.078, 4.419, 9.279], [1.074, 7.456, 8.359], [0.328, 6.162, 5.593], [9.141, 1.09, 8.92], [9.542, 6.713, 6.471], [3.839, 0.196, 10.31], [3.537, 4.511, 7.687], [4.262, 0.986, 14.598], [5.838, 3.611, 15.857], [0.896, 4.469, 10.476], [3.166, 1.264, 8.078], [1.465, 8.93, 7.718], [9.912, 2.718, 11.693], [4.623, 6.662, 13.447], [2.218, 7.992, 5.394], [3.668, 4.147, 13.455], [7.222, 4.454, 15.739], [8.254, 5.712, 6.358], [1.704, 1.847, 10.39], [6.946, 0.243, 7.295], [3.309, 0.536, 15.832], [9.811, 8.819, 24.202], [2.807, 2.322, 22.634], [8.056, 4.726, 24.629], [8.06, 0.912, 23.114], [9.805, 2.324, 22.631], [4.558, 0.912, 23.117], [4.601, 5.233, 19.19], [8.005, 1.183, 20.965], [2.808, 7.57, 22.617], [1.059, 9.964, 24.634], [0.871, 8.9, 20.419], [8.062, 9.968, 24.635], [9.809, 5.042, 22.815], [6.31, 8.821, 24.206], [6.308, 10.297, 22.825], [1.061, 6.158, 23.097], [2.961, 3.941, 18.817], [8.071, 6.384, 20.96], [4.556, 9.967, 24.64], [2.63, 6.512, 19.029], [9.814, 7.57, 22.615], [2.81, 3.575, 24.215], [6.308, 3.578, 24.21], [8.057, 2.282, 24.586], [2.85, 2.628, 20.497], [9.807, 3.576, 24.213], [9.81, 10.296, 22.819], [9.752, 3.808, 18.784], [4.514, 10.446, 19.171], [8.043, 5.084, 19.13], [4.56, 2.28, 24.591], [7.789, 5.3, 17.033], [6.298, 7.881, 20.489], [1.059, 0.911, 23.113], [9.802, 2.524, 20.495], [1.04, 6.382, 20.984], [1.059, 7.522, 24.573], [9.814, 7.553, 20.546], [1.059, 4.72, 24.631], [1.023, 5.059, 19.003], [2.349, 1.803, 16.207], [8.145, 10.306, 17.211], [6.309, 5.043, 22.809], [8.062, 7.528, 24.568], [6.304, 2.323, 22.63], [2.811, 5.04, 22.817], [2.774, 7.838, 20.505], [8.06, 6.161, 23.095], [4.551, 3.745, 20.78], [4.56, 4.724, 24.631], [6.198, 9.24, 18.906], [2.809, 8.819, 24.205], [1.069, 1.156, 20.992], [7.889, 0.051, 19.12], [1.055, 2.277, 24.588], [4.539, 6.474, 20.892], [1.288, 5.097, 17.023], [6.253, 1.3, 18.924], [6.311, 7.573, 22.616], [4.521, 8.977, 20.714], [8.073, 3.685, 20.667], [2.849, 9.144, 18.85], [1.061, 3.654, 20.56], [6.251, 4.018, 18.946], [4.562, 7.527, 24.568], [6.387, 6.55, 19.034], [6.269, 2.622, 20.505], [2.809, 10.295, 22.821], [9.804, 6.403, 18.914], [4.573, 1.182, 20.924], [4.559, 6.159, 23.096], [1.19, 10.478, 19.209], [8.443, 3.499, 15.286], [10.261, 10.424, 14.811], [10.189, 2.051, 16.572], [2.785, 1.212, 19.044], [0.434, 7.933, 15.696], [10.319, 5.746, 14.569], [5.158, 2.281, 12.67], [8.28, 8.873, 20.234], [6.588, 1.168, 15.826], [7.094, 7.846, 16.832], [4.364, 5.818, 17.208], [9.823, 1.036, 19.08], [3.43, 3.931, 16.147], [4.364, 0.082, 17.03], [2.346, 9.698, 15.504], [2.618, 7.347, 16.805], [8.638, 9.491, 13.015]]}, "structure_after_r2SCAN": {"cell_angstrom": [10.5, 10.5, 30.0], "elements": "O O Si O Si O Si O O O O Si O Si O O Si O O O O O O Si O O O O Si O O O Si Si Si O O Si O O Si O Si O O Si Si O O Si O Si Si O Si Si O O O O O O O O O O O Si O O Si Si Hf O O Hf O Hf Hf O O O O O O Hf O Hf O O O O O Hf Hf O Hf Hf O O Hf Hf O O Hf Hf Hf O O Hf O Hf O O O O O O Hf Hf O O O Hf O Hf O O O O O O O O O O O O Hf O O O Hf Hf O O Ba O O Ba Ba O Ba Ba O O La O O La Ba", "tags": "11100011000100101010111111001111011110100100110001010000101110011011010122222211221222221121222212211121121121211122221212121121112111112112112111111111111111111", "positions_angstrom": [[7.312, 2.857, 10.622], [3.145, 5.479, 10.028], [3.089, 5.692, 13.39], [10.055, 2.446, 9.156], [4.059, 4.326, 6.206], [10.076, 6.903, 7.998], [6.018, 6.816, 13.515], [0.316, 9.985, 17.173], [9.13, 8.247, 6.119], [6.52, 6.773, 7.961], [8.006, 0.011, 6.051], [5.037, 9.7, 10.643], [5.602, 4.932, 6.14], [1.937, 6.441, 5.898], [1.229, 7.184, 9.938], [5.473, 0.71, 6.789], [8.082, 6.611, 11.276], [7.048, 4.171, 8.193], [9.27, 6.893, 12.254], [9.766, 10.467, 7.904], [8.818, 0.67, 10.474], [5.315, 8.369, 9.801], [5.954, 10.203, 11.75], [3.085, 1.515, 9.657], [5.497, 4.764, 9.942], [2.302, 5.936, 14.77], [3.003, 5.303, 5.36], [2.064, 6.485, 7.523], [0.398, 9.526, 15.604], [6.458, 8.203, 14.169], [3.949, 2.868, 9.877], [6.63, 6.638, 11.999], [3.913, 1.186, 6.633], [1.727, 5.814, 10.697], [7.03, 4.23, 9.812], [7.739, 1.498, 12.841], [6.675, 5.625, 14.428], [9.46, 9.825, 6.414], [8.126, 5.26, 10.365], [7.665, 1.368, 8.246], [1.809, 9.397, 6.156], [7.951, 7.804, 10.09], [6.841, 5.403, 7.138], [6.835, 9.361, 8.165], [1.954, 6.12, 12.243], [0.41, 2.91, 10.455], [6.793, 7.977, 9.02], [0.389, 10.054, 5.63], [3.007, 0.001, 5.923], [8.409, 1.951, 11.511], [3.948, 2.685, 5.914], [4.044, 4.407, 9.295], [1.074, 7.456, 8.359], [0.328, 6.162, 5.593], [9.141, 1.09, 8.92], [9.542, 6.713, 6.471], [3.784, 0.16, 10.286], [3.537, 4.511, 7.687], [4.012, 0.906, 14.454], [5.542, 3.55, 15.59], [0.84, 4.464, 10.406], [3.166, 1.264, 8.078], [1.465, 8.93, 7.718], [9.876, 2.712, 11.69], [4.405, 6.661, 13.296], [2.218, 7.992, 5.394], [3.452, 4.142, 13.323], [6.922, 4.412, 15.57], [8.254, 5.712, 6.358], [1.679, 1.84, 10.39], [6.946, 0.243, 7.295], [3.005, 0.486, 15.654], [9.402, 8.732, 24.06], [2.399, 2.235, 22.491], [7.648, 4.639, 24.487], [7.651, 0.825, 22.972], [9.397, 2.237, 22.488], [4.15, 0.825, 22.975], [4.214, 5.156, 19.088], [7.605, 1.092, 20.814], [2.399, 7.483, 22.475], [0.65, 9.877, 24.492], [0.46, 8.803, 20.246], [7.654, 9.881, 24.493], [9.401, 4.956, 22.672], [5.901, 8.734, 24.064], [5.899, 10.21, 22.683], [0.652, 6.07, 22.955], [2.578, 3.862, 18.665], [7.68, 6.283, 20.818], [4.147, 9.88, 24.498], [2.231, 6.426, 18.905], [9.406, 7.483, 22.472], [2.401, 3.488, 24.073], [5.9, 3.492, 24.068], [7.648, 2.195, 24.444], [2.458, 2.545, 20.358], [9.399, 3.489, 24.07], [9.402, 10.21, 22.676], [9.362, 3.725, 18.649], [4.119, 10.361, 19.046], [7.646, 4.993, 19.017], [4.152, 2.193, 24.448], [7.391, 5.219, 16.914], [5.893, 7.796, 20.367], [0.651, 0.824, 22.97], [9.409, 2.433, 20.356], [0.629, 6.286, 20.83], [0.65, 7.434, 24.431], [9.412, 7.459, 20.415], [0.651, 4.633, 24.488], [0.625, 4.981, 18.877], [2.047, 1.762, 15.992], [7.811, 10.135, 17.108], [5.9, 4.956, 22.667], [7.653, 7.441, 24.426], [5.896, 2.236, 22.488], [2.402, 4.953, 22.674], [2.371, 7.759, 20.379], [7.651, 6.074, 22.953], [4.155, 3.666, 20.648], [4.152, 4.637, 24.489], [5.798, 9.152, 18.779], [2.4, 8.732, 24.063], [0.67, 1.073, 20.845], [7.512, -0.06, 19.007], [0.646, 2.19, 24.445], [4.132, 6.4, 20.756], [0.904, 5.038, 16.876], [5.891, 1.208, 18.751], [5.902, 7.486, 22.474], [4.116, 8.9, 20.588], [7.675, 3.592, 20.529], [2.467, 9.06, 18.719], [0.671, 3.571, 20.409], [5.851, 3.922, 18.806], [4.154, 7.44, 24.426], [5.993, 6.457, 18.923], [5.877, 2.526, 20.361], [2.4, 10.208, 22.679], [9.403, 6.327, 18.764], [4.186, 1.104, 20.766], [4.151, 6.072, 22.953], [0.796, 10.402, 19.076], [8.183, 3.517, 15.122], [10.016, 10.471, 14.673], [9.897, 2.017, 16.419], [2.389, 1.135, 18.9], [0.107, 7.936, 15.51], [10.036, 5.66, 14.571], [5.11, 2.361, 12.772], [7.872, 8.774, 20.119], [6.228, 1.066, 15.874], [6.7, 7.737, 16.735], [4.016, 5.789, 17.105], [9.435, 0.946, 18.933], [3.109, 3.896, 16.051], [3.999, 0.022, 16.898], [2.058, 9.648, 15.307], [2.256, 7.321, 16.724], [8.452, 9.445, 13.002]]}, "run_times": ["melt and quench of 2 cells with the learned potential PET-MAD, 64 runs (161 atoms): 2,527 to 5,559 s each on 4 vCPUs (AMD EPYC, Intel Xeon).", "r²SCAN relaxation, 128 runs (161 atoms): 138 to 1,475 s each on 16 vCPUs (AMD EPYC, Intel Xeon).", "HSE06 single point, 4 runs (161 atoms): 414 to 770 s each on 16 vCPUs (AMD EPYC, Intel Xeon)."]}